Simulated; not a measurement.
{"formula": "Cs4La3YO8", "space_group": "R-3m", "property": "relaxed structure and formation energy", "method": {"name": "r²SCAN", "program": "dft", "known_error": "On oxides and halides in our tests, it missed measured formation enthalpies by 0.07 eV per atom and volumes by 1% on average. Its competing phases and elements may have used any of our builds. Put on one zero, their energies agreed within 0.13 meV per atom in nine of ten, but about one magnetic run in fifty ended in another state."}, "notes": ["A learned potential took the relaxation's first steps, and DFT finished it. No distortion of lower symmetry was looked for, except any that an order of spins or orbitals brings, so the crystal may be unstable against one.", "The hull is built from a list of measured and predicted phases of these elements, in the same method. Most of those were relaxed by a learned potential and then loosely by DFT, which in a few left the potential's cell as it was.", "In our tests the cohesive energies of 22 transition metals missed by 0.4 eV per atom on average, and a compound carries its elements' errors in proportion.", "A label such as Cs1 counts that element's sites, in the structure's order.", "Our list of phases has no other structure of this formula, so none was compared.", "The gap in r²SCAN is typically 20 to 30% too narrow, by our tests."], "caution": "Some of these results are doubtful; see the notes after them.", "values": {"formation_energy_eV_per_atom": -2.809, "energy_above_hull_meV_per_atom": 14, "cohesive_energy_eV_per_atom": 5.39, "band_gap_eV": 2.9, "density_g_per_cm3": 5.89, "volume_Å3_per_atom": 20.51, "magnetic_order": "none", "dimensions_of_bonding": 3, "is_polar": false, "nearest_neighbours_Å": {"Y–O": 2.36, "La–O": 2.44, "Cs–O": 3.1}, "neighbours": {"Cs1": "6 O at 3.19 Å", "Cs2": "6 O (4 at 3.10 and 2 at 3.12 Å)", "La": "6 O (2 at 2.44 and 4 at 2.48 Å) [LaO₆ octahedron, angles 78 to 102°]", "Y": "6 O at 2.36 Å [YO₆ octahedron, angles 82 to 98°]", "O1": "3 La at 2.44 Å and 3 Cs at 3.12 Å", "O2": "1 Y at 2.36 Å, 2 La at 2.48 Å and 3 Cs (2 at 3.10 and 1 at 3.19 Å)"}, "shortest_distances_of_other_pairs_Å": {"Cs–Cs": 3.71, "La–La": 3.71, "La–Y": 3.71}, "lowest_mixture_of_other_formulas": [{"formula": "CsLaO2", "space_group": "P6_3/mmc", "share_of_atoms": 0.75, "formation_energy_eV_per_atom": -2.801, "structure_is_from": "the Materials Project"}, {"formula": "CsYO2", "space_group": "P6_3/mmc", "share_of_atoms": 0.25, "formation_energy_eV_per_atom": -2.89, "structure_is_from": "the Materials Project"}], "energy_above_that_mixture_meV_per_atom": 14}, "structure": {"cell": {"a": 7.419, "c": 20.657}, "sites": [["Cs", "3a", 0, 0, 0], ["Cs", "9e", 0.5, 0, 0], ["La", "9d", 0.5, 0, 0.5], ["Y", "3b", 0, 0, 0.5], ["O", "6c", 0, 0, 0.2235], ["O", "18h", 0.16, 0.84, 0.5562]], "relaxed_in": "r²SCAN", "before_relaxation": {"source": "a calculated one from the Alexandria database", "space_group": "R-3m", "cell": {"a": 7.459, "c": 20.808}, "sites": [["Cs", "3a", 0, 0, 0], ["Cs", "9e", 0.5, 0, 0], ["La", "9d", 0.5, 0, 0.5], ["Y", "3b", 0, 0, 0.5], ["O", "6c", 0, 0, 0.2229], ["O", "18h", 0.1609, 0.8391, 0.556]]}}, "notes_on_the_results": {"notes": ["Through its 6 O, La shares edges with 4 La and 2 Y. Through its 6 O, Y shares edges with 6 La. That count leaves out Cs.", "The formation energy is relative to bcc Cs, double hcp La, hcp Y (ferromagnetic in r²SCAN, unlike the real metal; the moments lower that metal by about 40 meV per Y atom) and O₂ molecules.", "No moments survive from a start with parallel spins.", "Whether the band gap is direct is left open, since the calculated cell is nearly 4 copies of a smaller one, whose bands it folds together."]}, "run_times": {"relaxation_and_ground_state": ["The learned potential PET-MAD, first guess at the structure, which DFT may not use (16 atoms): 12 s on 4 vCPUs (AMD EPYC).", "r²SCAN single point, 2 runs (16 atoms): 9 s (3×3×3 k-mesh, spin-polarised) and 12 s (5×5×5 k-mesh) on 4 vCPUs (Intel Xeon).", "r²SCAN relaxation (16 atoms, 3×3×3 k-mesh, 4 steps): 8 s on 4 vCPUs (Intel Xeon).", "r²SCAN single point with band energies, 2 runs (16 atoms, 3×3×3 k-mesh): 9 s (bands at 3 k-points) and 17 s (bands at 39 k-points) on 4 vCPUs (Intel Xeon).", "Together these used 4.5 vCPU-minutes."]}}